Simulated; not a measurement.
{"formula": "SrIn2P2", "space_group": "P6_3/mmc", "property": "doping limits", "method": {"name": "r²SCAN+rVV10 supercells of the charged native defects, at one k-point, corrected for their size, and set against HSE06's band edges", "program": "VASP 6.6.1, with our DFT code for the band edges and the permittivity, and pydefect 0.10.1 for the correction", "known_error": "Where two crystals' limits differed by 0.75 eV or more, the one with the lower value had reached the higher measured carrier density in 26 of 26 p-type pairs, mostly against three oxides, and 36 of 47 n-type ones, and in wide gaps the limits can be too hopeful by 0.7 eV or more."}, "notes": ["The limits are from vacancies of Sr, In and P; the vacancy of a whole In₂ group; interstitial Sr, In and P; the antisites Sr on In, Sr on P, In on Sr, In on P, P on Sr and P on In. Net charges are in brackets, with any spin. The elements' usual charges are no guide here, so each is taken with its electrons paired at growing charges of both signs, up to one that is too great for it, and beyond 4 only as far as its ions' full charges lead. One that involves only Sr keeps its usual charge, though. Unpaired electrons are tried where one of those states has a level for them. A listed state needn't be the defect's stable one anywhere in the gap, and at a high charge may include carriers that the host traps beside it. A defect that rebuilds its bonds in a way that wasn't calculated may cost less, which would make a limit too hopeful. No group was calculated as an interstitial. The supercell has 70 atoms, and its images lie 10.9 Å apart. There, at one mean-value k-point, away from Γ, VASP relaxed 138 defect structures with PBEsol, and then, with r²SCAN+rVV10, each defect's best at each charge that it held. A relaxation stops, often at its first step in the second functional, once it is predicted to gain under 4 meV more in the first or 8 meV in the second, and that gain is counted. One that runs out of steps may have up to 50 meV left. The size correction (after Kumagai and Oba) uses a static permittivity of 14.6 to 17.9 by axis.", "A limit is the Fermi level at which the first of these native defects costs nothing, and says nothing of whether a dopant dissolves or is shallow."], "caution": "The crystal's structure or ground state is in some doubt; see the notes after the results.", "structure": {"cell": {"a": 4.105, "c": 17.855}, "sites": [["Sr", "2a", 0, 0, 0], ["In", "4f", "1/3", "2/3", 0.1722], ["P", "4f", "1/3", "2/3", 0.6087]], "relaxed_in": "r²SCAN+rVV10", "starting_structure": "a measured one from the Crystallography Open Database"}, "values": {"host_band_gap_eV": 1.02, "p_type_limit_above_valence_band_eV": -1.13, "n_type_limit_below_conduction_band_eV": -0.14, "growth_for_these_limits": "the best for each doping"}, "ground_state": {"method": "r²SCAN+rVV10", "program": "our DFT code", "energy_above_hull_meV_per_atom": 0, "magnetic_order": "none"}, "notes_on_the_results": {"notes": ["Aligned by the mean electrostatic potential, HSE06's valence-band top lies 0.17 eV below r²SCAN+rVV10's, and its conduction-band bottom 0.07 eV above r²SCAN+rVV10's, whose gap is 0.78 eV with the supercell's settings. The chemical potentials are bounded by the crystal's competing phases, calculated in our DFT code with r²SCAN+rVV10 at 0 K. Any lower form of its own formula is ignored.", "p-type limit: −1.13 eV, counted from the valence-band top into the gap, and so inside the band. Only with the Fermi level there would interstitial Sr (2+) and P on In (2+) cost nothing. This is in the growth that favours p-type doping most, with chemical potentials, counted from the elements at 0 K, of −2.50 eV for Sr, −0.34 eV for In and −0.36 eV for P, in equilibrium with solid InP from the Materials Project.", "In that growth, with the Fermi level at the valence-band top, the formation energies, in the order in which the donors would pin it, are 2.26 eV for interstitial Sr (2+), 2.26 eV for P on In (2+), 4.84 eV for In on P (4+), 3.75 eV for interstitial In (3+), 4.19 eV for In on P (3+, spin 1/2), 2.87 eV for interstitial In (2+, spin 1/2), 4.73 eV for interstitial P (3+), 3.44 eV for In on P (2+, spin 1), 1.72 eV for In on Sr (+), 5.28 eV for Sr on P (3+), 3.55 eV for interstitial P (2+, spin 1/2), 2.26 eV for interstitial In (+), 2.29 eV for Sr on In (+), 2.35 eV for P on In (+, spin 1/2), 2.37 eV for the P vacancy (+), 5.00 eV for Sr on P (2+, spin 1/2), 2.92 eV for In on P (+, spin 1/2), 2.93 eV for interstitial P (+), 3.11 eV for interstitial Sr (+, spin 1/2) and 5.10 eV for Sr on P (+). Where a defect costs more at a greater charge, by these energies it never takes that charge with the Fermi level in the gap. Interstitial Sr (2+) has 6 In at 3.05 Å and 6 P at 3.33 Å.", "n-type limit: −0.14 eV, counted from the conduction-band bottom into the gap, and so inside the band. Only with the Fermi level there would the Sr vacancy (2−) cost nothing. By HSE06's edges that is too near the edge to tell whether n-type doping is hindered. This is in the growth that favours n-type doping most, with chemical potentials, counted from the elements at 0 K, of −1.68 eV for Sr, −0.10 eV for In and −1.01 eV for P, in equilibrium with solid SrIn₂ from the Materials Project and solid Sr₃InP₃ from the Materials Project.", "In that growth, with the Fermi level at the conduction-band bottom, the formation energies, in the order in which the acceptors would pin it, are 0.29 eV for the Sr vacancy (2−), 0.63 eV for the In vacancy (3−), 1.43 eV for the In₂ vacancy (4−), 0.79 eV for In on P (2−), 1.21 eV for the P vacancy (3−), 1.16 eV for the P vacancy (2−, spin 1/2), 1.27 eV for the In vacancy (2−, spin 1/2), 0.78 eV for Sr on In (−), 0.89 eV for In on Sr (−), 3.80 eV for P on In (4−), 2.86 eV for P on Sr (3−), 0.99 eV for In on P (−, spin 1/2), 3.34 eV for P on In (3−, spin 1/2), 1.31 eV for the P vacancy (−), 4.11 eV for interstitial P (3−), 3.00 eV for P on Sr (2−, spin 1/2), 4.54 eV for interstitial In (3−), 3.05 eV for P on In (2−), 3.45 eV for Sr on P (2−, spin 1/2), 3.74 eV for interstitial P (2−, spin 1/2), 3.93 eV for interstitial In (2−, spin 1/2), 2.14 eV for the In vacancy (−), 2.49 eV for interstitial In (−), 2.87 eV for interstitial P (−), 3.27 eV for P on In (−, spin 1/2), 3.30 eV for Sr on P (−) and 3.62 eV for P on Sr (−). Where a defect costs more at a greater charge, by these energies it never takes that charge with the Fermi level in the gap. Around the Sr vacancy (2−), its 6 nearest P (at first 3.06 Å away) move by under 0.05 Å on average.", "The In vacancy (+), the P vacancy (3+), the P vacancy (2+), the In₂ vacancy (2+), the In₂ vacancy (+), Sr on In (3+), Sr on In (2+), Sr on P (5+), Sr on P (4+), In on Sr (3+), In on Sr (2+), In on P (6+), In on P (5+), P on Sr (+), P on In (4+), P on In (3+) and the In₂ vacancy (2−) are left out, since each doesn't hold that charge here, and takes electrons from the valence band or from distant atoms. The In₂ vacancy (6−), the In₂ vacancy (5−), Sr on In (3−), Sr on In (2−), Sr on P (3−), In on Sr (3−), In on Sr (2−), In on P (4−), In on P (3−), P on Sr (5−), P on Sr (4−), P on In (6−) and P on In (5−) are left out, since each doesn't hold that charge here, and gives electrons to the conduction band or to distant atoms. Whether a defect holds a charge was tested only in PBEsol or r²SCAN, so a state that is left out might be held with the Fermi level between r²SCAN's band edge and HSE06's. Both limits lie beyond r²SCAN's own band edges, so such a state could pin the Fermi level sooner. A hole or an electron in a wide orbital that is made of a band's own states is taken to move with that band's edge from r²SCAN to HSE06. The formation energies above include that change, which is 0.07 eV for interstitial Sr (+, spin 1/2), 0.34 eV for interstitial P (3+), 0.34 eV for In on Sr (+), 0.28 eV for interstitial In (3−), 0.21 eV for interstitial In (2−, spin 1/2) and 0.07 eV for Sr on P (2−, spin 1/2). Far inside a band, a charge state that wasn't calculated can form first. So may one that the defect doesn't hold at the band's edge. Such a limit can therefore be too hopeful, by up to about 1 eV.", "The remaining notes are on the crystal's structure and ground state.", "Learned potentials relaxed some other structures of this formula and put them higher, and DFT didn't calculate them, so one may still be lower.", "At its size, the gap in r²SCAN+rVV10 is typically 20 to 40% too narrow, by our tests, and can be under half the real one."]}, "run_times": {"this_property": ["Our DFT code, r²SCAN single point, 2 runs (10 atoms): 7 s (72 k-points) and 9 s (243 k-points) on 4 vCPUs (AMD EPYC).", "Our DFT code, r²SCAN single point with band energies, 3 runs (10 atoms): from 9 s (128 k-points, bands at 13 k-points) to 19 s (128 k-points, bands at 66 k-points) on 4 vCPUs (AMD EPYC), summing to 38 s.", "Our DFT code, HSE06 single point with band energies (10 atoms, 98 k-points, bands at 1 k-point): 42 s on 16 vCPUs (AMD EPYC).", "Our DFT code, r²SCAN DFPT Γ-point phonons, permittivity and Born charges with their ground state (10 atoms, 128 k-points, further k-points of its own for the field's response): 60 s on 16 vCPUs (AMD EPYC).", "pydefect, finite-size charge corrections, 191 runs: 2 to 3 s each on 4 vCPUs, summing to 6.9 min.", "Its runs, timed or not, include those on the perfect crystal, and any on an element, but not those behind its hull of competing phases."]}}